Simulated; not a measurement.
{"step": "AlH(N(CH3)3)* → AlH* + N(CH3)3*", "face": "Al₃Ti(110)", "about": "Part of a network of reactions for the thermal atomic layer deposition of Al3Ti on itself. The slab was cut from the crystal at rev-vdW-DF2's lattice (a = 3.833, c = 8.610 Å), and is 8.1 Å thick, with its lowest 57% of atoms held and Al outermost. In rev-vdW-DF2 it had the lowest surface energy of 23 endings of 9 low-index faces that aren't polar, each in its smallest cell, at chemical potentials midway between those of the film's equilibria with its two neighbouring solids. In rev-vdW-DF2's tests of this slab with Cl, CO and an adatom, a finer k-mesh than the energies' moved an energy of adsorption by up to 0.03 eV (1.9%), a wider cell (where the site was the same) by 0.007 eV (0.5%), and more held layers by 0.07 eV (4.5%), where the percentages are of those energies' mean size.", "method": "Plane-wave PAW DFT in our DFT code. rev-vdW-DF2 made the structures and vibrations, from starts that learned potentials proposed, and r²SCAN+rVV10, optB88-vdW and RPBE are single points on those structures. optB88-vdW is close kin to rev-vdW-DF2, so their agreement shows little, and RPBE has no dispersion, so it binds large fragments too weakly. A star marks what is adsorbed. Each fragment is alone in its cell on a clean face, where a film that grows is crowded and rough. Energies are electronic, with no zero-point energy unless they say so. The slab is Al66Ti18, with its lowest 48 atoms held, in a cell of 1.40 nm² by 25 Å, with a dipole correction. Its k-mesh is 2×2 shifted for structures and 3×3 shifted for energies, which are extrapolated from a Gaussian smearing of 0.2 eV. Each energy had a search for lower electronic states. rev-vdW-DF2's also tested for a magnet, and the other methods have spin only where it found one. Wavenumbers are with the slab held still, so by the reduced mass the stretch of a bond to one of its atoms is too low, by up to about half where that atom is much the lighter. Reactants and products are each at their lowest found, and apart, from runs that aren't among those timed here. Atoms count as bonded within 1.22 times the sum of their covalent radii plus 0.1 Å, and hollows of different stacking aren't told apart.", "search": "The learned potential PET-MAD began 18 scans and 40 guesses with the bonds half made, and refined the lowest, which it also tried at 24 other places. Another learned potential climbed from 32 copies of the lowest tops. DFT tried 4 of the lowest paths, and a lower one may exist. Moves between sites and conformers are taken to be faster than the step. One calculator jumped between all these structures, which is the likely cause of any warning on its trajectory's energy.", "known_errors": ["Against 15 barriers of small molecules on Ru, Rh, Ir and NiAl, derived from measurements (three are those of functionals that match molecular beams, one of them RPBE), the mean absolute error was 0.41 eV (46% of the mean size) in rev-vdW-DF2, 0.50 (55%) in r²SCAN+rVV10, 0.35 (39%) in optB88-vdW and 0.16 (18%) in RPBE. On average rev-vdW-DF2 put the 7 from the gas 0.56 eV (77%) too low, the 5 splittings on the surface 0.29 eV (31%) too low and the 3 recombinations 0.28 eV (22%) too high. In rev-vdW-DF2, 29 differences between them of over 0.2 eV (0.87 on average) were 58% off, and 86% had the right sign. So rev-vdW-DF2 missed our pass mark (0.2 eV and 25%, with differences under 50% off and 85% right in sign). RPBE met it. Trends between faces are barely tested. No measured case had a halogen, a precursor or a large ligand, or was on Mo or a silicide.", "In all 26 whole reactions that were checked against tabulated enthalpies (of metal halides, carbonyls and RuO₄), all four methods put the way from the gaseous precursor to the film too far uphill, by a mean 1.6 to 1.9 eV a molecule (47% to 57% of the mean size). Their spread doesn't show this error, and how it's shared among the steps is unknown.", "A random 162 steps were searched again on PET-MAD alone, about three times as hard and from another seed. In rev-vdW-DF2 its top was over 0.1 eV lower (about 14% of a typical barrier) in 24, and that much higher in 11. Only 10 of the lower ones were converged saddles that lead to the products, and those were at most 0.5 eV lower.", "As a test of the program alone, VASP made r²SCAN+rVV10 single points on the same structures for 1099 steps of smaller fragments without spin. Its barriers differed from our DFT code's by a mean 0.004 eV (0.6% of their mean size), and by at most 0.03."], "outcome": "The top is a saddle that was converged on DFT's forces, with a negative curvature along its mode. DFT relaxations from its two sides gave the structures before and after it. Those could stop at 0.05 eV/Å, so either may be a shelf and no true minimum.", "top_above_the_reactants_eV": {"rev-vdW-DF2": 0.52, "r²SCAN+rVV10": 0.65, "optB88-vdW": 0.49, "RPBE": 0.37, "range": "0.28 eV, 55% of their mean size (0.16 eV without RPBE)"}, "reaction_energy_eV": {"rev-vdW-DF2": -0.05, "r²SCAN+rVV10": 0.02, "optB88-vdW": -0.07, "RPBE": 0.0, "range": "0.09 eV, of values near zero (0.09 eV without RPBE)", "signs": "too near zero to tell"}, "rates": {"about": "By transition-state theory, at kT/h over the highest in free energy of the top and the two sides, with no tunnelling, diffusion or count of equivalent paths. Where two fragments meet, a constant is per site, and is to be multiplied by both coverages. The adsorbate's atoms vibrate harmonically on a rigid slab, with imaginary modes and those under 50 cm⁻¹ raised to that, which understates the entropy of what is loosely bound.", "°C": [200, 300, 400], "forward": {"rev-vdW-DF2_zero_point_change_to_the_top_eV": -0.05, "rev-vdW-DF2_prefactor_over_the_top_at_300_°C_per_s": "1.9e+13", "log10_rate_constant_per_s": {"rev-vdW-DF2": [8.1, 9.1, 9.8], "r²SCAN+rVV10": [6.7, 7.9, 8.8], "optB88-vdW": [8.5, 9.4, 10.0], "RPBE": [9.8, 10.4, 10.9], "range": [3.1, 2.5, 2.1], "range_without_RPBE": [1.8, 1.5, 1.2]}}, "backward": {"rev-vdW-DF2_zero_point_change_to_the_top_eV": -0.02, "rev-vdW-DF2_prefactor_over_the_top_at_300_°C_per_s": "6.6e+12", "log10_rate_constant_per_s": {"rev-vdW-DF2": [6.9, 8.0, 8.7], "r²SCAN+rVV10": [6.2, 7.4, 8.2], "optB88-vdW": [7.1, 8.1, 8.8], "RPBE": [9.1, 9.7, 10.2], "range": [2.9, 2.3, 2.0], "range_without_RPBE": [0.9, 0.7, 0.6]}}}, "in_rev-vdW-DF2": {"apart": {"AlH(N(CH3)3)*": "Al to 3 Al and 1 Ti; H to 1 Al", "AlH*": "Al to 4 Al and 1 Ti", "N(CH3)3*": "N to 1 Al"}, "along_the_path": {"before": {"eV_against_the_top_on_the_structures_mesh": -0.54, "parting_Al1–N6_Å": 2.13, "bonded": "Al to 2 Al and 1 Ti"}, "top": {"eV_against_the_top_on_the_structures_mesh": 0.0, "parting_Al1–N6_Å": 3.1, "bonded": "Al to 4 Al and 1 Ti"}, "after": {"eV_against_the_top_on_the_structures_mesh": -0.6, "parting_Al1–N6_Å": 4.83, "bonded": "Al to 5 Al; N to 1 Al"}}, "at_the_top": {"bonds_to_the_slab_Å": {"Al1–Ti(s)": [2.57], "Al1–Al(s)": [2.82, 2.88, 2.93, 3.0]}, "own_bonds_Å": {"C2–N6": 1.46, "N6–C7": 1.47, "N6–C11": 1.47, "Al1–H15": 1.6}, "bader_charge_e": -0.12, "bader_charges_e": {"Al1": 0.6, "C2": 0.31, "N6": -0.98, "C7": 0.31, "C11": 0.31}, "work_function_eV": {"clean": 4.3, "with_it": 3.83}, "d_band_centre_of_the_bonded_atoms_when_clean_eV": 1.23, "largest_move_of_a_slab_atom_Å": 0.1, "wavenumbers_cm-1": "33i 33 53 70 77 126 145 168 266 269 287 317 402 406 421 427 542 813 1011 1011 1032 1079 1085 1175 1242 1246 1386 1388 1421 1424 1429 1435 1451 1453 1457 1818 2841 2851 2858 2953 2975 2976 3007 3026 3030", "structure_Å": "Al1 0.00 0.00 1.28; C2 2.85 -2.52 3.24; H3 3.70 -2.01 2.77; H4 2.61 -3.42 2.65; H5 3.16 -2.84 4.26; N6 1.69 -1.63 3.30; C7 2.05 -0.43 4.06; H8 2.87 0.11 3.54; H9 2.40 -0.69 5.08; H10 1.19 0.24 4.14; C11 0.56 -2.32 3.91; H12 0.30 -3.20 3.31; H13 -0.31 -1.66 3.96; H14 0.81 -2.67 4.94; H15 -0.57 0.25 2.75; Ti(s) 0.19 0.05 -1.29; Al(s) 1.56 2.22 0.00; Al(s) -1.23 -2.18 -0.01; Al(s) -1.22 2.26 -0.04; Al(s) 1.56 -2.12 -0.01"}}, "run_times": ["a search for a fragment's poses with the learned potential PET-MAD (99 atoms): 569 s on 16 vCPUs (AMD EPYC).", "a search for a step's saddles with the learned potential PET-MAD (99 atoms): 1,097 s on 16 vCPUs (AMD EPYC).", "rev-vdW-DF2 search for a saddle and its ends in our DFT code, with the learned potential PET-MAD choosing the steps, 2 runs (99 atoms): 1,494 to 3,564 s each on 16 vCPUs (Intel Xeon).", "rev-vdW-DF2 relaxation of a slab in our DFT code (84 atoms): 22 s on 16 vCPUs (AMD EPYC).", "rev-vdW-DF2 single point on a slab in our DFT code, with a search for lower electronic states, 3 runs (84 to 99 atoms): 16 to 228 s each on 16 vCPUs (AMD EPYC).", "r²SCAN+rVV10 single point on a slab in our DFT code, with a search for lower electronic states, 2 runs (84 to 99 atoms): 87 to 116 s each on 16 vCPUs (AMD EPYC).", "optB88-vdW single point on a slab in our DFT code, with a search for lower electronic states, 2 runs (84 to 99 atoms): 23 to 86 s each on 16 vCPUs (AMD EPYC, Intel Xeon).", "RPBE single point on a slab in our DFT code, with a search for lower electronic states, 2 runs (84 to 99 atoms): 21 to 56 s each on 16 vCPUs (AMD EPYC, Intel Xeon).", "searches for saddles and their ends with a learned potential, and not DFT (99 atoms): 40 s on one shared H100.", "rev-vdW-DF2 force constants of an adsorbate by finite differences in our DFT code, 3 runs (99 atoms): 368 to 983 s each on 16 vCPUs (AMD EPYC, Intel Xeon)."]}